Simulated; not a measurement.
{"formula": "Tb3CuSiS7", "space_group": "P6_3", "property": "effective masses", "method": {"name": "r²SCAN without spin–orbit coupling or phonons, as the bare bands' conductivity masses, averaged over each edge's carriers at 300 K", "program": "Our DFT code and BoltzTraP2 26.3.1", "known_error": "We have no test with 4f electrons in the core, and in our tests against HSE06 with spin–orbit coupling, r²SCAN's mean masses were 8% off for the electrons of 12 semiconductors and 13% off for the holes of nine, which were mostly too light."}, "notes": ["A carrier's mass is the harmonic mean over directions.", "The distance to the next band is the least at one k-point, among the states within 0.1 eV of the edge.", "Real 4f levels, which are left out, can lie within the gap, and then take the place of a band edge.", "Coordinates of k are in the reciprocal axes of the conventional cell.", "The remaining notes are on the crystal's structure and ground state.", "Tb is calculated as trivalent, with its 4f electrons held in the core, so their moment and levels are left out. Its PAW file is pslibrary's, regenerated with an added f projector that was set by agreement with VASP.", "r²SCAN puts Cu's and Ag's filled d levels too high, so such a compound's gap is typically 0.6 to 1.1 eV too narrow, and can close."], "structure": {"cell": {"a": 9.91, "c": 5.696}, "sites": [["Tb", "6c", 0.128, 0.3572, 0], ["Cu", "2a", 0, 0, 0.4608], ["Si", "2b", "1/3", "2/3", 0.589], ["S", "2b", "1/3", "2/3", 0.2205], ["S", "6c", 0.0928, 0.256, 0.4751], ["S", "6c", 0.1076, 0.5842, 0.7367]], "relaxed_in": "r²SCAN", "starting_structure": "a calculated one from the Materials Project"}, "values": {"electron_mass_mₑ": 0.82, "electron_masses_by_direction_mₑ": {"in the ab plane": 0.91, "along c": 0.68}, "electron_density_of_states_mass_mₑ": 1.2, "effective_density_of_conduction_states_at_300_K_per_cm3": 3.4e+19, "conduction_bottom_at": "K", "distance_to_the_next_conduction_band_eV": 0.54, "hole_mass_mₑ": 1.5, "hole_masses_by_direction_mₑ": {"in the ab plane": 1.1, "along c": 4.4}, "hole_density_of_states_mass_mₑ": 2.4, "effective_density_of_valence_states_at_300_K_per_cm3": 9.5e+19, "valence_top_at": "near k = (0, 0, 0.29)", "distance_to_the_next_valence_band_eV": 0.0}, "ground_state": {"method": "r²SCAN", "program": "our DFT code", "energy_above_hull_meV_per_atom": 0, "magnetic_order_without_4f_moments": "none"}, "run_times": {"this_property": ["Our DFT code, r²SCAN single point with band energies, 5 runs (24 atoms, 36 k-points): from 15 s (bands at 25 k-points) to 97 s (bands at 320 k-points) on 16 vCPUs (AMD EPYC), summing to 5.0 min.", "Our DFT code, r²SCAN single point with band energies (24 atoms, 36 k-points, bands at 3 k-points): 25 s on 4 vCPUs (AMD EPYC).", "BoltzTraP2, band interpolation and Boltzmann transport (24 atoms, 6 bands, 339 irreducible k-points): 16 s on 4 vCPUs (Intel Xeon).", "Together these used 82 vCPU-minutes."]}}